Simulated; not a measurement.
{"material": "Ba₀.₅Pb₀.₅Sn₀.₅Ti₀.₅O₃/La₀.₅Y₀.₅Al₀.₅Lu₀.₅O₃ on DyScO₃(001)", "family": "junctions of perovskite oxides", "design": {"substrate": "DyScO3", "face": "001", "first": "Ba0.5Pb0.5Sn0.5Ti0.5O3", "second": "La0.5Y0.5Al0.5Lu0.5O3"}, "junction": "Ba₀.₅Pb₀.₅Sn₀.₅Ti₀.₅O₃/La₀.₅Y₀.₅Al₀.₅Lu₀.₅O₃ on DyScO₃(001)", "structure": "perovskite", "substrate": "DyScO₃", "face": "(001)", "method": {"program": "dft", "version": "0.2.0 for most permittivities and relaxations of superlattices", "settings": "PAW at 520 eV. Each layer is relaxed in r²SCAN as a strained bulk crystal. Its band edges are those of a dielectric-dependent hybrid, which is PBE0 with its share of exact exchange set once to the inverse of the layer's electronic permittivity in r²SCAN. r²SCAN adds the shifts from a finer k-mesh and from spin–orbit coupling. The potentials at the atoms of an r²SCAN superlattice line up the two layers, whose middles are held while the interfaces relax, and the barriers are the mean of its two interfaces'."}, "check_against_measurements": {"summary": "The barrier for holes was compared with five measured junctions (Schafranek et al., 2011; Treske et al., 2015; Baniecki et al., 2017; Kim et al., 2019; Hoffmann et al., 2026), which are too few for a verdict. Two of the five are photoemission values that their authors think 0.3 and 0.4 eV too small, and two more junctions were left out since laboratories disagree. Its mean error was 0.58 eV in a value, more than the measured values' mean size of 0.34 eV, and 0.43 eV in a change between two junctions, which beats predicting no change (0.73 eV) only through one of the five. Two barriers calculated as 1.1 eV were measured as 0.16 and 0.30 eV, and one calculated as −0.54 eV as 0.15 eV. HSE06, which hadn't been chosen beforehand, did better on the same five, with 0.37 eV in a value and 0.16 eV in a change. The barrier for electrons did worse than predicting no change, with a mean error of 1.2 eV on six junctions, whose values were derived from valence offsets and gaps, or from tunnelling fits that their authors call underestimates (Kim et al., 2017 and 2019; Cho et al., 2021). Alloys and the gaps are unchecked.", "properties": {"barrier for holes": {"bar": "missed, with too few cases, an error in a change of 0.43 eV, against a bar of 0.35 and 0.73 for predicting no change, and an error in a value of 0.58 eV, against a bar of 0.17", "least_change_taken_as_resolved": "0.75 eV"}}, "failed": {"barrier for electrons": "an error in a change of 0.83 eV, against a bar of 0.13 and 0.27 for predicting no change"}}, "warnings": "An alloy is one small ordered cell, the interfaces are undoped, and the atoms don't vibrate. Whether a layer could be grown, or would relax its strain, separate or take another structure, is untested. Each bulk layer keeps a centre of inversion, so a ferroelectric is calculated unpolarised. The superlattice's free planes can polarise. In five junctions with a titanate, barring their moves in the plane changed the r²SCAN line-up by up to 0.05 eV. Relaxed in the DFT code's r²SCAN, eleven alloys' lattice constants lay from 0.1% below to 0.8% above the interpolated ones, so an alloy's strains can be out by that much. Two B cations in equal amounts are in rock-salt order, whose gap may be far from a random alloy's. The layers share an AO plane at one interface and a BO₂ plane at the other, and the barriers are the mean of the two. Those planes leave no charge even where the cations' valences differ, so any electron gas is left out.", "definitions": "The barrier for electrons is the second layer's conduction edge less the first's, and that for holes is the first's valence edge less the second's. Of the four methods, the last is the result, and the only one that the check against measurements speaks of. The substrate only sets the lattice in the plane. Strain is positive under tension, against a lattice that in an alloy is interpolated linearly between calculated ones.", "barriers_from_the_first_layer_into_the_second_eV": {"r²SCAN": {"electrons": 2.028, "holes": -0.069}, "HSE06": {"electrons": 2.195, "holes": 0.344}, "dielectric-dependent hybrid": {"electrons": 2.399, "holes": 0.61}, "that hybrid with spin–orbit coupling": {"electrons": 2.515, "holes": 0.483}}, "calculated_alignment": "straddling (type I)", "layers": [{"material": "Ba₀.₅Pb₀.₅Sn₀.₅Ti₀.₅O₃", "is_an_ordered_model_of_an_alloy": true, "strains_along_the_cell_vectors_in_the_plane_percent": [-2.4, -2.4], "principal_strains_in_the_plane_percent": [-2.4, -2.4], "strain_along_the_growth_percent": 2.22, "mean_bonds_A": {"Sn–O": 2.049, "Ti–O": 1.958}, "mean_B_O_B_angles_degrees": {"in the plane": 171.4, "across the plane": 176.0}, "electronic_permittivity_r2scan": 5.53, "share_of_exact_exchange": 0.181, "orbitals_of_the_edges_r2scan": {"valence": {"O 2p": 0.728, "Pb 6s": 0.263}, "conduction": {"O 2s": 0.034, "O 2p": 0.058, "Sn 5p": 0.034, "Ti 3d": 0.72, "Ba 6s": 0.011, "Pb 6p": 0.137}}, "gap_eV": {"r²SCAN": 2.953, "HSE06": 3.836, "dielectric-dependent hybrid": 3.993, "that hybrid with spin–orbit coupling": 3.876}, "structure_before_relaxing_A": {"symbols": ["O", "O", "O", "O", "O", "O", "O", "O", "O", "O", "O", "O", "Sn", "Ti", "Ti", "Sn", "Ba", "Pb", "Ba", "Pb"], "cell": [[5.567, 0.0, 0.0], [0.0, 5.567, 0.0], [0.0, 0.0, 8.18452]], "positions": [[1.252575, 1.530925, -0.20463], [4.036075, 1.252575, 0.20463], [1.530925, 4.314425, -0.20463], [4.314425, 4.036075, 0.20463], [0.278327, 0.0, 2.04613], [2.505173, 2.7835, 2.04613], [1.252575, 1.530925, 4.29689], [4.036075, 1.252575, 3.88763], [1.530925, 4.314425, 4.29689], [4.314425, 4.036075, 3.88763], [-0.278327, 0.0, 6.13839], [3.061827, 2.7835, 6.13839], [0.0, 0.0, 0.0], [2.7835, 2.7835, 0.0], [0.0, 0.0, 4.09226], [2.7835, 2.7835, 4.09226], [2.7835, 0.0, 2.04613], [0.0, 2.7835, 2.04613], [2.7835, 0.0, 6.13839], [0.0, 2.7835, 6.13839]]}, "structure_after_relaxing_A": {"symbols": ["O", "O", "O", "O", "O", "O", "O", "O", "O", "O", "O", "O", "Sn", "Ti", "Ti", "Sn", "Ba", "Pb", "Ba", "Pb"], "cell": [[5.567, 0.0, 0.0], [0.0, 5.567, 0.0], [0.010099, 0.022667, 8.244901]], "positions": [[1.528496, 1.358316, 8.214903], [4.246588, 1.529354, 0.008646], [1.330511, 4.060313, 8.236255], [4.048603, 4.231351, 0.029998], [0.028774, 0.070909, 2.100735], [2.71617, 2.767851, 2.02274], [1.248724, 1.485207, 4.159327], [4.114611, 1.266575, 4.120958], [1.462488, 4.323092, 4.123942], [4.328375, 4.104461, 4.085574], [5.548325, -0.048242, 6.144166], [2.860929, 2.821816, 6.222161], [0.0, -0.0, -0.0], [2.7835, 2.7835, 0.0], [0.005049, 0.011334, 4.12245], [2.788549, 2.794834, 4.12245], [2.796869, -0.003651, 2.060013], [0.057043, 2.733453, 2.061704], [2.78023, 0.026318, 6.184888], [-0.046944, 2.856214, 6.183197]]}}, {"material": "La₀.₅Y₀.₅Al₀.₅Lu₀.₅O₃", "is_an_ordered_model_of_an_alloy": true, "strains_along_the_cell_vectors_in_the_plane_percent": [-0.02, -0.02], "principal_strains_in_the_plane_percent": [-0.02, -0.02], "strain_along_the_growth_percent": 0.81, "mean_bonds_A": {"Al–O": 1.935, "Lu–O": 2.183}, "warning": "The spin–orbit shift of a valence edge with Lu 4f in it is r²SCAN's, and is too large. In LaLuO₃ the DFT code gives 0.21 eV in r²SCAN, and 0.04 eV in the hybrid itself.", "mean_B_O_B_angles_degrees": {"in the plane": 147.6, "across the plane": 145.7}, "electronic_permittivity_r2scan": 4.22, "share_of_exact_exchange": 0.237, "orbitals_of_the_edges_r2scan": {"valence": {"O 2p": 0.795, "Lu 4f": 0.163, "La 5p": 0.009, "La 5d": 0.013, "Y 4d": 0.011}, "conduction": {"O 2s": 0.019, "O 2p": 0.037, "Al 3p": 0.013, "Lu 5d": 0.194, "La 5d": 0.171, "La 4f": 0.431, "Y 4d": 0.132}}, "gap_eV": {"r²SCAN": 4.911, "HSE06": 6.375, "dielectric-dependent hybrid": 7.002, "that hybrid with spin–orbit coupling": 6.874}, "structure_before_relaxing_A": {"symbols": ["O", "O", "O", "O", "O", "O", "O", "O", "O", "O", "O", "O", "Al", "Lu", "Lu", "Al", "La", "Y", "La", "Y"], "cell": [[5.567, 0.0, 0.0], [0.0, 5.567, 0.0], [0.0, 0.0, 7.874849]], "positions": [[1.252575, 1.530925, -0.19688], [4.036075, 1.252575, 0.19688], [1.530925, 4.314425, -0.19688], [4.314425, 4.036075, 0.19688], [0.278338, 0.0, 1.968712], [2.505162, 2.7835, 1.968712], [1.252575, 1.530925, 4.134304], [4.036075, 1.252575, 3.740545], [1.530925, 4.314425, 4.134304], [4.314425, 4.036075, 3.740545], [-0.278338, 0.0, 5.906136], [3.061838, 2.7835, 5.906136], [0.0, 0.0, 0.0], [2.7835, 2.7835, 0.0], [0.0, 0.0, 3.937424], [2.7835, 2.7835, 3.937424], [2.7835, 0.0, 1.968712], [0.0, 2.7835, 1.968712], [2.7835, 0.0, 5.906136], [0.0, 2.7835, 5.906136]]}, "structure_after_relaxing_A": {"symbols": ["O", "O", "O", "O", "O", "O", "O", "O", "O", "O", "O", "O", "Al", "Lu", "Lu", "Al", "La", "Y", "La", "Y"], "cell": [[5.567, 0.0, 0.0], [0.0, 5.567, 0.0], [0.148102, -0.062516, 7.937862]], "positions": [[1.140243, 1.556094, 7.486042], [4.038672, 1.062474, 0.379297], [1.67643, 4.44201, 7.558565], [4.574858, 3.948389, 0.451819], [0.525545, 0.245866, 1.851373], [2.163017, 2.868466, 2.112558], [1.3294, 1.689561, 4.476408], [3.913944, 1.222598, 3.544653], [1.801158, 4.281885, 4.393209], [4.385701, 3.814923, 3.461454], [5.189557, -0.308382, 6.086488], [3.552084, 2.636017, 5.825304], [0.0, -0.0, 0.0], [2.7835, 2.7835, 0.0], [0.074051, -0.031258, 3.968931], [2.857551, 2.752242, 3.968931], [2.872484, -0.242739, 1.996024], [-0.060708, 2.492237, 1.935149], [2.842617, 0.180222, 5.941838], [0.208809, 3.012247, 6.002713]]}}], "superlattice": {"thicknesses_A": {"Ba₀.₅Pb₀.₅Sn₀.₅Ti₀.₅O₃": 22.7, "La₀.₅Y₀.₅Al₀.₅Lu₀.₅O₃": 25.8}, "atoms_held": [1, 3, 6, 8, 11, 14, 17, 20, 23, 26, 29, 31, 34, 36, 39, 42, 45, 48, 51, 53, 56, 59, 63, 66, 70, 73, 76, 79, 82, 85, 89, 92, 95, 98, 102, 105, 108, 111, 115, 118], "structure_before_relaxing_A": {"symbols": ["O", "O", "O", "O", "O", "O", "O", "O", "O", "O", "O", "O", "O", "O", "O", "O", "O", "O", "O", "O", "O", "O", "O", "O", "O", "O", "O", "O", "O", "O", "O", "O", "O", "Sn", "Sn", "Sn", "Ti", "Ti", "Ti", "Ti", "Ti", "Sn", "Sn", "Sn", "Ba", "Ba", "Ba", "Pb", "Pb", "Pb", "Ba", "Ba", "Pb", "Pb", "Pb", "O", "O", "O", "O", "O", "O", "O", "O", "O", "O", "O", "O", "O", "O", "O", "O", "O", "O", "O", "O", "O", "O", "O", "O", "O", "O", "O", "O", "O", "O", "O", "O", "O", "O", "O", "O", "O", "O", "O", "Al", "Al", "Al", "Lu", "Lu", "Lu", "Lu", "Lu", "Lu", "Lu", "Al", "Al", "Al", "La", "La", "La", "Y", "Y", "Y", "La", "La", "La", "La", "Y", "Y", "Y"], "cell": [[5.567, 0.0, 0.0], [0.0, 5.567, 0.0], [0.509104, -0.140843, 48.471529]], "positions": [[2.027501, 1.194806, 48.441531], [1.528496, 1.358316, 8.214903], [1.538595, 1.380983, 16.459804], [4.256687, 1.552021, 8.253547], [4.266786, 1.574688, 16.498448], [1.829516, 3.896803, 48.462883], [1.330511, 4.060313, 8.236255], [1.34061, 4.08298, 16.481156], [4.058702, 4.254018, 8.274899], [4.068801, 4.276685, 16.5198], [0.028774, 0.070909, 2.100735], [5.605873, 0.093576, 10.345636], [5.615972, 0.116243, 18.590537], [2.71617, 2.767851, 2.02274], [2.726269, 2.790518, 10.267641], [2.736368, 2.813185, 18.512542], [1.248724, 1.485207, 4.159327], [1.258823, 1.507874, 12.404228], [1.268922, 1.530541, 20.649129], [4.114611, 1.266575, 4.120958], [4.12471, 1.289242, 12.365859], [4.134809, 1.311909, 20.61076], [1.462488, 4.323092, 4.123942], [1.472587, 4.345759, 12.368843], [1.482686, 4.368426, 20.613744], [4.328375, 4.104461, 4.085574], [4.338474, 4.127128, 12.330475], [4.348573, 4.149795, 20.575376], [5.548325, 5.518758, 6.144166], [5.558424, -0.025575, 14.389067], [2.860929, 2.821816, 6.222161], [2.871028, 2.844483, 14.467062], [2.881127, 2.86715, 22.711963], [0.0, -0.0, 0.0], [5.577099, 0.022667, 8.244901], [5.587198, 0.045334, 16.489802], [2.793599, 2.806167, 8.244901], [2.803698, 2.828834, 16.489802], [5.572049, 0.011334, 4.12245], [5.582148, 0.034001, 12.367351], [5.592247, 0.056668, 20.612252], [2.788549, 2.794834, 4.12245], [2.798648, 2.817501, 12.367351], [2.808747, 2.840168, 20.612252], [2.796869, -0.003651, 2.060013], [2.806968, 0.019016, 10.304914], [2.817067, 0.041683, 18.549815], [0.057043, 2.733453, 2.061704], [5.634142, 2.75612, 10.306605], [5.644241, 2.778787, 18.551506], [2.78023, 0.026318, 6.184888], [2.790329, 0.048985, 14.429789], [5.520056, 2.856214, 6.183197], [5.530155, 2.878881, 14.428098], [5.540254, 2.901548, 22.672999], [1.056939, 1.665315, 24.206123], [1.205041, 1.602799, 32.143985], [1.353143, 1.540283, 40.081847], [4.10347, 1.109179, 25.03724], [4.251572, 1.046663, 32.975102], [4.399674, 0.984147, 40.912964], [4.038672, 1.062474, 0.379297], [1.593126, 4.551231, 24.278646], [1.741228, 4.488715, 32.216508], [1.88933, 4.426199, 40.15437], [4.639656, 3.995094, 25.109762], [4.787758, 3.932578, 33.047624], [4.93586, 3.870062, 40.985486], [4.574858, 3.948389, 0.451819], [0.590343, 0.292571, 26.509316], [0.738445, 0.230055, 34.447178], [0.886547, 0.167539, 42.38504], [2.227815, 2.915171, 26.770501], [2.375917, 2.852655, 34.708363], [2.524019, 2.790139, 42.646225], [1.394198, 1.736266, 29.134351], [1.5423, 1.67375, 37.072213], [1.690402, 1.611234, 45.010075], [3.978742, 1.269303, 28.202596], [4.126844, 1.206787, 36.140458], [4.274946, 1.144271, 44.07832], [1.865956, 4.32859, 29.051152], [2.014058, 4.266074, 36.989014], [2.16216, 4.203558, 44.926876], [4.450499, 3.861628, 28.119397], [4.598601, 3.799112, 36.057259], [4.746703, 3.736596, 43.995121], [5.106253, 5.367839, 22.806569], [5.254355, 5.305323, 30.744431], [5.402457, 5.242807, 38.682293], [5.550559, 5.180291, 46.620155], [3.616882, 2.682722, 30.483247], [3.764984, 2.620206, 38.421109], [3.913086, 2.55769, 46.358971], [5.631798, 0.046705, 24.657943], [5.7799, -0.015811, 32.595805], [5.928002, -0.078327, 40.533667], [2.848298, 2.830205, 24.657943], [2.9964, 2.767689, 32.595805], [3.144502, 2.705173, 40.533667], [2.7835, 2.7835, 0.0], [5.705849, 0.015447, 28.626874], [5.853951, -0.047069, 36.564736], [6.002053, -0.109585, 44.502598], [2.922349, 2.798947, 28.626874], [3.070451, 2.736431, 36.564736], [3.218553, 2.673915, 44.502598], [2.937282, 5.370966, 26.653967], [3.085384, 5.30845, 34.591829], [3.233486, 5.245934, 42.529691], [5.57109, 2.538942, 26.593092], [5.719192, 2.476426, 34.530954], [5.867294, 2.41391, 42.468816], [2.759313, 0.289443, 22.661919], [2.907415, 0.226927, 30.599781], [3.055517, 0.164411, 38.537643], [3.203619, 0.101895, 46.475505], [5.840607, 3.058952, 30.660656], [0.421709, 2.996436, 38.598518], [0.569811, 2.93392, 46.53638]]}, "structure_after_relaxing_A": {"symbols": ["O", "O", "O", "O", "O", "O", "O", "O", "O", "O", "O", "O", "O", "O", "O", "O", "O", "O", "O", "O", "O", "O", "O", "O", "O", "O", "O", "O", "O", "O", "O", "O", "O", "Sn", "Sn", "Sn", "Ti", "Ti", "Ti", "Ti", "Ti", "Sn", "Sn", "Sn", "Ba", "Ba", "Ba", "Pb", "Pb", "Pb", "Ba", "Ba", "Pb", "Pb", "Pb", "O", "O", "O", "O", "O", "O", "O", "O", "O", "O", "O", "O", "O", "O", "O", "O", "O", "O", "O", "O", "O", "O", "O", "O", "O", "O", "O", "O", "O", "O", "O", "O", "O", "O", "O", "O", "O", "O", "O", "Al", "Al", "Al", "Lu", "Lu", "Lu", "Lu", "Lu", "Lu", "Lu", "Al", "Al", "Al", "La", "La", "La", "Y", "Y", "Y", "La", "La", "La", "La", "Y", "Y", "Y"], "cell": [[5.567, 0.0, 0.0], [0.0, 5.567, 0.0], [0.509104, -0.140843, 48.471529]], "positions": [[1.53616, 1.530842, 47.926628], [1.528496, 1.358316, 8.214903], [1.521778, 1.397283, 16.400507], [4.256687, 1.552021, 8.253547], [4.244558, 1.560145, 16.507119], [2.118978, 4.386555, 48.048362], [1.330511, 4.060313, 8.236255], [1.352461, 4.092751, 16.434063], [4.058702, 4.254018, 8.274899], [4.079591, 4.253607, 16.530176], [0.127934, -0.045366, 2.132413], [5.605873, 0.093576, 10.345636], [5.69749, 0.190279, 18.56455], [2.569913, 2.796073, 2.150909], [2.726269, 2.790518, 10.267641], [2.629698, 2.803294, 18.508357], [1.349255, 1.336794, 4.280055], [1.258823, 1.507874, 12.404228], [1.293021, 1.525225, 20.821853], [4.178107, 1.323937, 4.155431], [4.12471, 1.289242, 12.365859], [4.081074, 1.250745, 20.525656], [1.32553, 4.192533, 4.270612], [1.472587, 4.345759, 12.368843], [1.60677, 4.479151, 20.813425], [4.221467, 4.177352, 4.096492], [4.338474, 4.127128, 12.330475], [4.4194, 4.12137, 20.37785], [5.510431, 5.49265, 6.17869], [5.558424, -0.025575, 14.389067], [2.863393, 2.817507, 6.262638], [2.871028, 2.844483, 14.467062], [3.107946, 2.810238, 22.575342], [-0.043287, 0.04127, 0.00905], [5.577099, 0.022667, 8.244901], [5.585686, 0.039557, 16.495444], [2.793599, 2.806167, 8.244901], [2.783957, 2.827914, 16.455652], [5.578505, 0.037281, 4.191206], [5.582148, 0.034001, 12.367351], [5.53424, 0.052733, 20.699368], [2.764317, 2.781669, 4.190134], [2.798648, 2.817501, 12.367351], [2.828143, 2.865438, 20.562952], [2.790686, -0.009619, 2.190479], [2.806968, 0.019016, 10.304914], [2.812718, 0.031791, 18.530188], [-0.006374, 2.930876, 2.215394], [5.634142, 2.75612, 10.306605], [5.631806, 2.708208, 18.493382], [2.781859, 0.015287, 6.218315], [2.790329, 0.048985, 14.429789], [5.534141, 2.890577, 6.231556], [5.530155, 2.878881, 14.428098], [5.638453, 2.919227, 22.72535], [1.162602, 1.560323, 24.362215], [1.205041, 1.602799, 32.143985], [1.357043, 1.541539, 40.056659], [4.157694, 1.116997, 24.971981], [4.251572, 1.046663, 32.975102], [4.400369, 0.983562, 40.874037], [3.784101, 0.961119, 0.092836], [1.676589, 4.606923, 24.378946], [1.741228, 4.488715, 32.216508], [1.890348, 4.420182, 40.129451], [4.656886, 4.035553, 25.094625], [4.787758, 3.932578, 33.047624], [4.938988, 3.866471, 40.947574], [4.674924, 3.782207, 0.180531], [0.573965, 0.28039, 26.569406], [0.738445, 0.230055, 34.447178], [0.895622, 0.169451, 42.305873], [2.23113, 2.925115, 26.800621], [2.375917, 2.852655, 34.708363], [2.527625, 2.78657, 42.594648], [1.393191, 1.745216, 29.14639], [1.5423, 1.67375, 37.072213], [1.675268, 1.615695, 44.912519], [3.982819, 1.28898, 28.200524], [4.126844, 1.206787, 36.140458], [4.277722, 1.14902, 44.012314], [1.860472, 4.334521, 29.070891], [2.014058, 4.266074, 36.989014], [2.158095, 4.207877, 44.82393], [4.444148, 3.876707, 28.119653], [4.598601, 3.799112, 36.057259], [4.753159, 3.731164, 43.928076], [5.263688, 5.555798, 22.607186], [5.246941, 5.306636, 30.761891], [5.402457, 5.242807, 38.682293], [5.562536, 5.173699, 46.448755], [3.620615, 2.687974, 30.4867], [3.764984, 2.620206, 38.421109], [3.877676, 2.579284, 46.274022], [5.697775, 0.034903, 24.728181], [5.7799, -0.015811, 32.595805], [5.92928, -0.077364, 40.496101], [2.839983, 2.821743, 24.707052], [2.9964, 2.767689, 32.595805], [3.147618, 2.703611, 40.505706], [2.812289, 2.832023, -0.017296], [5.699952, 0.02222, 28.655238], [5.853951, -0.047069, 36.564736], [6.013615, -0.112922, 44.38408], [2.925348, 2.813342, 28.640482], [3.070451, 2.736431, 36.564736], [3.210132, 2.684373, 44.431176], [2.942208, 5.398912, 26.643234], [3.085384, 5.30845, 34.591829], [3.235725, 5.24222, 42.474732], [5.585612, 2.546646, 26.615492], [5.719192, 2.476426, 34.530954], [5.875116, 2.413863, 42.416865], [2.759572, 0.194439, 22.644717], [2.904414, 0.232314, 30.605611], [3.055517, 0.164411, 38.537643], [3.206982, 0.144453, 46.364641], [5.843249, 3.064096, 30.67205], [0.421709, 2.996436, 38.598518], [0.528024, 2.934449, 46.417614]]}}, "run_times": ["r²SCAN relaxation of a strained layer in the DFT code, 4 runs (20 atoms): 51 to 83 s each on 16 vCPUs (AMD EPYC).", "r²SCAN bands and permittivity of a strained layer in the DFT code, 2 runs (20 atoms): 165 to 196 s each on 16 vCPUs (AMD EPYC).", "r²SCAN, HSE06, dielectric-dependent hybrid and spin–orbit levels of a strained layer in the DFT code, 2 runs (20 atoms): 188 to 223 s each on 16 vCPUs (AMD EPYC).", "r²SCAN relaxation of the superlattice (120 atoms): 265 s on 16 vCPUs (AMD EPYC)."]}